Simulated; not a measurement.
{"formula": "Cs2AuO2", "space_group": "I4/mmm", "property": "band gap", "method": {"name": "HSE06, without phonons or spin–orbit coupling", "program": "dft", "known_error": "We have no test on such magnets, and in our tests on 44 magnetic insulators of 3d metals HSE06 missed the measured gap by 0.7 eV on average."}, "notes": ["Whether the gap is direct is judged in the zone of the magnetic cell, which is twice as large as the crystal's primitive cell and folds its bands.", "HSE06 with spin–orbit coupling isn't set up here for magnets.", "Spin–orbit coupling, which is left out, may change this gap.", "The remaining notes are on the crystal's structure and ground state.", "r²SCAN+rVV10 can choose the wrong magnetic order, or give one to a crystal that really has none."], "caution": "The crystal's structure or ground state is in some doubt; see the notes after the results.", "structure": {"cell": {"a": 4.35, "c": 14.088}, "sites": [["Cs", "4e", 0, 0, 0.347], ["Au", "2a", 0, 0, 0], ["O", "4e", 0, 0, 0.1359]], "relaxed_in": "r²SCAN+rVV10", "starting_structure": "a calculated one from the Alexandria database"}, "values": {"band_gap_eV": 1.29, "gap_type": "indirect", "least_direct_gap_eV": 1.7, "band_gap_with_spin_orbit_eV": null, "sizes_of_the_largest_moments_within_atomic_spheres_μB": {"O": 0.35, "Au": 0.23}}, "ground_state": {"method": "r²SCAN+rVV10", "program": "dft", "energy_above_hull_meV_per_atom": 26, "band_gap_eV": 0.05, "band_gap_with_spin_orbit_eV": 0.0, "magnetic_order": "antiferromagnetic", "kind_of_order_is_decided_in_this_method": false}, "notes_on_the_results": {"notes": ["The remaining notes are on the crystal's structure and ground state.", "The magnetic order is undecided, since the lowest states are too close to rank with confidence. DFT often gives a metal weak moments that the real one lacks, so this one's may not be real.", "A distortion to a lower symmetry strains the crystal by up to 2.0%, which is averaged out in the structure that is given."]}, "run_times": {"this_property": ["HSE06 single point with band energies, 2 runs (10 atoms, 36 k-points, spin-polarised): 44 s (bands at 9 k-points) and 47 s (bands at 5 k-points) on 16 vCPUs (Intel Xeon)."]}}